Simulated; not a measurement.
{"formula": "ZnInGaO4", "space_group": "R3m", "property": "point defect", "of": {"defect": "Ti on In's site"}, "method": {"name": "HSE06 supercell at one k-point, with the atoms relaxed from where r²SCAN left them after a search in PBEsol, and corrected for its size, with r²SCAN's changes of energy in a larger supercell of 175 atoms", "program": "VASP 6.6.1, with our DFT code for the band gap and the permittivities, and pydefect 0.10.1 for the correction", "known_error": "Twelve levels of V to Ni in five semiconductors, none an oxide or halide, lay 0.2 eV too near the valence band on average and up to 0.75; those tests had no larger supercell and no relaxation in the hybrid. This method failed a later check on 3d metals on a host atom's site, though it would have passed without the cases in Ge. It missed 10 of 29 measured levels, and we allowed at most a fifth. With each missed one put at a band edge, it was off by 22% of the gap on average, and a guess of mid-gap by 22%. That leaves out 16 more, which it hadn't settled or hadn't been run for. Of the 14 in hosts other than Ge it missed 1, and was off by 9%, against that guess's 22%."}, "notes": ["Charges from +1 to −1 were calculated, in a supercell of 63 atoms whose images lie 9.9 Å apart. There, at one mean-value k-point, away from Γ, VASP relaxed twelve defect structures with PBEsol, and then, with r²SCAN, the best at each charge that the defect held. A relaxation stops, often at its first step in the second functional, once it is predicted to gain under 4 meV more in the first or 8 meV in the second, and that gain is counted. One that runs out of steps may have up to 50 meV left. The size correction (after Kumagai and Oba) uses a static permittivity of 9.4 to 13.0 by axis.", "Only the nearest neighbours are listed, so longer bonds may be left out.", "The remaining notes are on the crystal's structure and ground state.", "The gap of an oxide of Zn, Cd, In or tetravalent Sn in r²SCAN is often half the real one."], "caution": "Some of these results are doubtful; see the notes after them.", "values": {"host_band_gap_eV": 3.03, "stable_charges": [1, 0], "further_charges_may_be_stable": true, "transition_levels": [{"charges": "+1/0", "above_valence_band_eV": 3.0, "below_conduction_band_eV": 0.03, "kind": "shallow donor"}]}, "structure": {"cell": {"a": 3.311, "c": 25.764}, "sites": [["Zn", "3a", 0, 0, 0], ["In", "3a", 0, 0, 0.2157], ["Ga", "3a", 0, 0, 0.4316], ["O", "3a", 0, 0, 0.0977], ["O", "3a", 0, 0, 0.3553], ["O", "3a", 0, 0, 0.5074], ["O", "3a", 0, 0, 0.9235]], "relaxed_in": "r²SCAN", "starting_structure": "a calculated one from the Materials Project"}, "ground_state": {"method": "r²SCAN", "program": "our DFT code", "energy_above_hull_meV_per_atom": 22, "magnetic_order": "none"}, "notes_on_the_results": {"notes": ["VASP then relaxed the perfect cell and two of the defect's structures in HSE06, on the same lattice. The perfect cell's atoms moved by up to 0.02 Å, which gained 0.02 eV, and the defect's structures were given the same moves beforehand. The valence-band top is the perfect cell's highest level, moved by r²SCAN's step from its k-point to the true top. The gap of 3.03 eV is HSE06's by our DFT code on r²SCAN's structure, plus the 0.02 eV by which relaxing widened it at the cell's k-point.", "With r²SCAN, VASP also relaxed the states that are stable or nearly so in a larger supercell, of 175 atoms whose images lie 12.8 Å apart, and corrected them likewise. That changed their energies by −0.05 eV at +1 and −0.02 eV at 0. HSE06 wasn't run in that cell, and its energies at those charges are given the same changes.", "As the Fermi level rises through the gap, the defect's charge goes from +1 to 0. (+1/0) is shallow: no deeper state of its electron was found, and a hydrogen-like model with a calculated band mass of 0.23 free-electron masses binds it by roughly 0.029 eV. No negative state was found to be stable in the gap (but no starting structure put a second electron into the first one's distortion).", "Counting from the valence-band top, the study from r²SCAN's energies, in HSE06's gap of 3.01 eV on r²SCAN's structure, has (+1/0) at 2.80 eV. That study's energy at a charge of 0 isn't plain r²SCAN's, whose self-interaction tends to spread a carrier. The trapped electron's energy is taken from its orbital, as calculated in the same structure without that carrier.", "At a charge of +1, it has 6 O at 1.96 to 2.08 Å, where In had 6 O at 2.18 Å.", "The defect's own relaxation in HSE06 gained 0.01 eV at +1 and 0.02 eV at 0.", "Where Ti has a partly filled d or f shell, its levels are less sure, since its starting structures and spins come from semilocal functionals, and a hybrid too can misplace such a shell. At a charge of −1 the extra electrons spread widely from each of the search's usual starting structures that settled in PBEsol, whose conduction band lies too low. So four distorted starting structures were relaxed again at a k-point where that band lies 1.12 eV higher. None gave a settled structure with those electrons localised in the gap. A DX centre isn't ruled out.", "A shallow level's depth isn't the hybrid's own, since the model takes its mass and permittivity from the study in r²SCAN. HSE06 often makes so wide a gap too narrow, by a few tenths of an eV or, in the widest, by over 2 eV, so levels may lie further from one edge or both than is given, and one just inside the true gap may be missed.", "The functionals r²SCAN, HSE06 and DD-RSH-CAM agree that this defect can turn positive (a donor level), and that it is stable at a charge of +1 and 0. A level counts here however deep it is, and needn't dope the crystal. Further charges may be stable in each. The one level that can be compared is (+1/0): r²SCAN, HSE06 and DD-RSH-CAM put it 93%, 99% and 78% of the way up their gaps, and differ by 21% of the gap. In HSE06 it is taken as shallow, with a hydrogen-like model's depth. These results aren't independent: each hybrid starts from r²SCAN's structures and spins and tries no other charge, and r²SCAN takes HSE06's band edges.", "Across a series of dopants on In's site in this crystal, r²SCAN, HSE06 and DD-RSH-CAM only partly agree on the trend of the levels that all three give as values. Among 10 dopants, 23 pairs of those levels have the same charges and lie at least 5% of the gap apart in some functional, and all three put 18 of these pairs in the same order. That leaves out any level that one of them doesn't settle, on which they may agree less. On whether a dopant can turn positive, negative, both or neither anywhere in the gap, they agree for 10 of the 11 whose stable charges all three give."]}, "run_times": {"this_property": ["Our DFT code, r²SCAN single point (7 atoms, 121 k-points): 4 s on 4 vCPUs (AMD EPYC).", "Our DFT code, HSE06 single point with band energies (7 atoms, 121 k-points, bands at 3 k-points): 31 s on 16 vCPUs (AMD EPYC).", "Our DFT code, r²SCAN single point with band energies (7 atoms, 432 k-points, bands at 4 k-points): 5 s on 4 vCPUs (AMD EPYC).", "Our DFT code, r²SCAN DFPT Γ-point phonons, permittivity and Born charges with their ground state (7 atoms, 256 k-points, further k-points of its own for the field's response): 15 s on 16 vCPUs (AMD EPYC).", "pydefect, finite-size charge corrections, 18 runs: 2 to 3 s each on 4 vCPUs, summing to 41 s.", "Its runs, timed or not, include those on the perfect crystal, and the semilocal search for the defect's structures."]}}